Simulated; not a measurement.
{"formula": "C18H36Cl4N8O6Pt", "space_group": "P-1", "property": "effective masses", "method": {"name": "r²SCAN+rVV10 without spin–orbit coupling or phonons, as the bare bands' conductivity masses, averaged over each edge's carriers at 300 K", "program": "The DFT code and BoltzTraP2 26.3.1"}, "notes": ["A carrier's mass is the harmonic mean over directions.", "The distance to the next band is the least at one k-point, among the states within 0.1 eV of the edge.", "A density-of-states mass gives the effective density of states at 300 K, and can lie under the conductivity mass where a band isn't parabolic.", "Spin–orbit coupling on its heavy atoms can change the masses markedly.", "Values are capped at 50 mₑ. A heavier mass is only rough, and the interpolation's noise can make it far too light.", "Coordinates of k are in the reciprocal axes of the conventional cell.", "The remaining notes are on the crystal's structure and ground state.", "In a crystal of molecules, the gap in r²SCAN+rVV10 was typically 35 to 45% narrower than by G₀W₀ in our tests."], "caution": "The crystal's structure or ground state is in some doubt; see the notes after the results.", "values": {"electron_mass_mₑ": 40, "electron_masses_by_direction_mₑ": {"along b": 14, "at 5° from a": "over 50", "normal to the ab plane": "over 50"}, "electron_density_of_states_mass_mₑ": 14, "effective_density_of_conduction_states_at_300_K_per_cm3": 1.3e+21, "conduction_bottom_at": "zone-boundary point k = (0.5, 0, 0)", "distance_to_the_next_conduction_band_eV": 0.76, "hole_mass_mₑ": 11, "hole_masses_by_direction_mₑ": {"at 3° from the normal to the ac plane": 5.9, "at 3° from [101]": 12, "at 21° from a": "over 50"}, "hole_density_of_states_mass_mₑ": 8.1, "effective_density_of_valence_states_at_300_K_per_cm3": 5.7e+20, "valence_top_at": "zone-boundary point k = (0.5, 0, 0)", "distance_to_the_next_valence_band_eV": 0.01}, "structure": {"cell": {"a": 6.885, "b": 8, "c": 13.722, "alpha": 104.74, "beta": 98.55, "gamma": 95.78}, "sites": [["N", "2i", 0.1913, 0.4978, 0.7563], ["N", "2i", 0.2077, 0.9755, 0.1139], ["N", "2i", 0.323, 0.7871, 0.4631], ["N", "2i", 0.4233, 0.0234, 0.2904], ["H", "2i", -0.0305, 0.541, 0.393], ["H", "2i", -0.0475, 0.6151, 0.7051], ["H", "2i", 0.191, 0.3442, 0.8553], ["H", "2i", 0.1624, 1.0002, 0.5569], ["H", "2i", 0.1837, 0.0355, 0.6922], ["H", "2i", 0.1778, 0.6673, 0.6642], ["H", "2i", 0.2262, 0.183, 0.4264], ["H", "2i", 0.2132, 0.0673, 0.1814], ["H", "2i", 0.2749, 0.7174, 0.9666], ["H", "2i", 0.2943, 0.5953, 0.0578], ["H", "2i", 0.3164, 0.1864, 0.6443], ["H", "2i", 0.241, 0.6671, 0.3238], ["H", "2i", 0.363, 0.3543, 0.3959], ["H", "2i", 0.3568, 0.3669, 0.5259], ["H", "2i", 0.4315, 0.6986, 0.821], ["H", "2i", 0.4635, 0.4943, 0.8446], ["H", "2i", 0.5125, 0.7142, 0.0382], ["H", "2i", 0.478, 0.5222, 0.7222], ["Pt", "1a", 0, 0, 0], ["C", "2i", 0.0972, 0.3838, 0.7955], ["C", "2i", 0.0813, 0.563, 0.6783], ["C", "2i", 0.2623, 0.0478, 0.6303], ["C", "2i", 0.3287, 0.8658, 0.1214], ["C", "2i", 0.361, 0.2786, 0.4518], ["C", "2i", 0.3545, 0.7137, 0.0401], ["C", "2i", 0.4031, 0.5573, 0.7877], ["C", "2i", 0.4349, 0.9494, 0.632], ["C", "2i", 0.4605, 0.8129, 0.5427], ["O", "2i", 0.0813, 0.6768, 0.2311], ["O", "2i", 0.3535, 0.6657, 0.3794], ["O", "2i", 0.4523, 0.8823, 0.2097], ["Cl", "2i", 0.1219, 0.2974, 0.0578], ["Cl", "2i", 0.2091, 0.9672, 0.8802]], "relaxed_in": "r²SCAN+rVV10", "starting_structure": "a measured one from the Crystallography Open Database"}, "ground_state": {"method": "r²SCAN+rVV10", "program": "dft", "energy_above_hull_meV_per_atom": 299, "magnetic_order": "none"}, "notes_on_the_results": {"notes": ["Electrons, whose edge lies at the zone-boundary point k = (0.5, 0, 0): 13.5 mₑ along b, 1500 at 5° from a and 18000 normal to the ab plane, with a harmonic mean of 40.0. Their density-of-states mass, with all bands and valleys, is 14.1 mₑ. At the edge's own wavevector, the next band lies 0.77 eV higher. Among the states within 0.1 eV of the edge, that vertical distance falls to about 0.76 eV.", "Holes, whose edge lies at the zone-boundary point k = (0.5, 0, 0): 5.91 mₑ at 3° from the normal to the ac plane, 11.5 at 3° from [101] and 96 at 21° from a, with a harmonic mean of 11.2. Their density-of-states mass, with all bands and valleys, is 8.07 mₑ. At the edge's own wavevector, the next band lies 0.25 eV lower. Among the states within 0.1 eV of the edge, that vertical distance falls to about 0.01 eV.", "The remaining notes are on the crystal's structure and ground state.", "The crystal's relaxation moved far from the starting structure.", "Its volume ends 8% smaller than in the measured structure from which it began. The calculation leaves out thermal and zero-point expansion."], "on_the_method": {"known_error": "We have no test on crystals of molecules or on bands as narrow as its electrons' and holes', whose masses depend strongly on the functional, and whose real carriers often hop as small polarons."}}, "run_times": {"this_property": ["r²SCAN+rVV10 single point with band energies, 4 runs (73 atoms, 18 k-points): from 48 s (bands at 46 k-points) to 58 s (bands at 320 k-points) on 16 vCPUs, summing to 3.5 min.", "BoltzTraP2, band interpolation and Boltzmann transport (73 atoms, 7 bands, 311 irreducible k-points): 3 s on 4 vCPUs (Intel Xeon).", "Together these used 57 vCPU-minutes."]}}